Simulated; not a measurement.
{"fragment": "AlF2I", "formula": "AlF2I", "face": "CoAl(110)", "about": "Part of a network of reactions for the thermal atomic layer deposition of CoAl on itself. The slab was cut from the crystal at rev-vdW-DF2's lattice (a = 2.839 Å), and is 6.2 Å thick, with its lowest 50% of atoms held and Al and Co outermost. It's the face that NiAl and RhAl have lowest in rev-vdW-DF2, and its surface energy is 5% above that of CoAl's own lowest, (210), at the middle of the film's range of chemical potentials. In rev-vdW-DF2's tests of this slab with Cl, CO and an adatom, a finer k-mesh than the energies' moved an energy of adsorption by up to 0.02 eV (0.8%), a wider cell (where the site was the same) by 0.006 eV (0.3%), and more held layers by 0.04 eV (1.9%), where the percentages are of those energies' mean size. The clean slab has no moment in rev-vdW-DF2, but r²SCAN+rVV10 has a magnetic state that is 41 meV an atom lower, which isn't used.", "method": "Plane-wave PAW DFT. rev-vdW-DF2 made the structures and vibrations, from starts that learned potentials proposed, and r²SCAN+rVV10, optB88-vdW and RPBE are single points on those structures. optB88-vdW is close kin to rev-vdW-DF2, so their agreement shows little, and RPBE has no dispersion, so it binds large fragments too weakly. A star marks what is adsorbed. Each fragment is alone in its cell on a clean face, where a film that grows is crowded and rough. Energies are electronic, with no zero-point energy unless they say so. The slab is Al32Co32, with its lowest 32 atoms held, in a cell of 0.91 nm² by 22.5 Å, with a dipole correction. Its k-mesh is 2×2 shifted for structures and 3×3 shifted for energies, which are extrapolated from a Gaussian smearing of 0.2 eV. Each energy had a search for lower electronic states. rev-vdW-DF2's also tested for a magnet, and the other methods have spin only where it found one. Free molecules and solids were relaxed in rev-vdW-DF2 too, in cells and meshes of their own, and each method has one cutoff for them and the slab. Atoms count as bonded within 1.22 times the sum of their covalent radii plus 0.1 Å, and hollows of different stacking aren't told apart. Wavenumbers are with the slab held still, so by the reduced mass the stretch of a bond to one of its atoms is too low, by up to about half where that atom is much the lighter.", "search": "The learned potential PET-MAD relaxed 112 starts, which were made by docking it at random sites. It then tried 64 changes to the lowest. Another learned potential relaxed 144 more starts. DFT relaxed 6 of the proposed structures.", "known_errors": ["Against 9 binding energies of H, O and small molecules on Ru, Rh and Ir, derived from measurements, the mean absolute error was 0.33 eV (29% of the mean size) in rev-vdW-DF2, 0.49 (43%) in r²SCAN+rVV10, 0.33 (29%) in optB88-vdW and 0.29 (25%) in RPBE. In rev-vdW-DF2, all of them were too strong. RPBE's error is mostly that of NH₃ and two alkanes, which it binds too weakly or not at all. In rev-vdW-DF2, 7 differences between them of over 0.2 eV (0.61 on average) were 25% off, and 100% had the right sign. So rev-vdW-DF2 missed our pass mark (0.2 eV and 25%, with differences under 50% off and 85% right in sign). Trends between faces are barely tested. No measured case had a halogen, a precursor or a large ligand, or was on Mo or a compound.", "In all 26 whole reactions that were checked against tabulated enthalpies (of metal halides, carbonyls and RuO₄), all four methods put the way from the gaseous precursor to the film too far uphill, by a mean 1.6 to 1.9 eV a molecule (47% to 57% of the mean size). Their spread doesn't show this error, and how it's shared among the steps is unknown.", "A random 75 early fragments were searched again, about three times as hard and from another seed. In rev-vdW-DF2 that found a state over 0.1 eV lower (3% of a mean formation energy) in 6 of them, by at most 0.8 eV. The larger ones among them had had about 50 to 65 starts on PET-MAD, where later ones have 112."], "first_starts_that_became_something_else_on_PET-MAD": {"AlF2* + I*": 103}, "adsorption_energy_eV": {"reaction": "AlF2I(g) → AlF2I*", "rev-vdW-DF2": -1.91, "r²SCAN+rVV10": -2.08, "optB88-vdW": -1.99, "RPBE": -1.12, "range": "0.96 eV, 54% of their mean size (0.17 eV without RPBE)", "signs": "agree"}, "formation_energy_eV": {"reaction": "Al(solid) + 2 HF(g) + HI(g) → AlF2I* + 1.5 H2(g)", "rev-vdW-DF2": -5.29, "r²SCAN+rVV10": -5.55, "optB88-vdW": -5.67, "RPBE": -4.36, "range": "1.31 eV, 25% of their mean size (0.38 eV without RPBE)", "signs": "agree"}, "desorption": {"about": "Whole, by detailed balance with an ideal gas, assuming that every collision sticks with no barrier, on 15 sites a nm². It may react sooner. The adsorbate's atoms vibrate harmonically on a rigid slab, with imaginary modes and those under 50 cm⁻¹ raised to that, which understates the entropy of what is loosely bound.", "°C": [200, 300, 400], "rev-vdW-DF2_zero_point_change_on_adsorbing_eV": 0.02, "free_energy_of_adsorption_at_10_Pa_eV": {"rev-vdW-DF2": [-0.53, -0.26, 0.01], "r²SCAN+rVV10": [-0.71, -0.43, -0.16], "optB88-vdW": [-0.61, -0.34, -0.06], "RPBE": [0.25, 0.53, 0.8]}, "log10_rate_constant_per_s": {"rev-vdW-DF2": [-1.9, 1.5, 3.8], "r²SCAN+rVV10": [-3.8, -0.1, 2.5], "optB88-vdW": [-2.7, 0.8, 3.2], "RPBE": [6.4, 8.4, 9.7], "range": [10.2, 8.5, 7.2], "range_without_RPBE": [1.9, 1.6, 1.3]}}, "in_rev-vdW-DF2": {"bonded": "Al to 2 Al and 1 Co; F to 1 Al (×2)", "bonds_to_the_slab_Å": {"Al1–Co(s)": [2.34], "Al1–Al(s)": [2.81, 2.81], "F2–Al(s)": [1.95], "F3–Al(s)": [1.95]}, "own_bonds_Å": {"Al1–F2": 1.81, "Al1–F3": 1.81, "Al1–I4": 2.5}, "bader_charge_e": -0.41, "bader_charges_e": {"Al1": 2.19, "F2": -0.94, "F3": -0.94, "I4": -0.71}, "work_function_eV": {"clean": 5.0, "with_it": 5.55}, "d_band_centre_of_the_bonded_atoms_when_clean_eV": -0.72, "largest_move_of_a_slab_atom_Å": 0.2, "wavenumbers_cm-1": "21 25 84 109 161 162 222 252 306 410 509 520", "poses_and_their_eV_above_it_on_the_structures_mesh": [["Al to 2 Al and 1 Co; F to 1 Al (×2)", 0.0], ["Al to 2 Al and 2 Co; F to 1 Al; F to 1 Co", 0.2]], "structure_Å": "Al1 0.00 0.00 2.05; F2 1.78 0.36 2.12; F3 0.25 -1.80 2.12; I4 -1.27 0.90 4.00; Al(s) 0.44 -2.07 0.20; Al(s) 2.10 0.28 0.20; Co(s) -0.38 0.27 -0.24"}, "doubts": ["Some of these results are doubtful; see the notes after them."], "notes_on_the_results": {"doubts": ["It has a pose 1.02 eV lower in rev-vdW-DF2 that counts as broken, though its Al–I distance is only 3.45 Å, so its energy depends on where a bond is taken to end.", "In DFT 4 of its 6 starts didn't stay whole, and the lowest of those became AlF2* + I*, so this minimum may be a high and short-lived one, whose energy is no guide to how strongly the face binds it."]}, "run_times": ["a search for a fragment's poses with the learned potential PET-MAD (68 atoms): 321 s on 16 vCPUs (AMD EPYC).", "relaxations with a learned potential, and not DFT (68 atoms): 18 s on one shared H100.", "rev-vdW-DF2 relaxation of a slab, 7 runs (64 to 68 atoms): 17 to 191 s each on 16 vCPUs (AMD EPYC, Intel Xeon).", "rev-vdW-DF2 single point on a slab, with a search for lower electronic states, 3 runs (64 to 68 atoms): 11 to 240 s each on 16 vCPUs (AMD EPYC).", "r²SCAN+rVV10 single point on a slab, with a search for lower electronic states, 2 runs (64 to 68 atoms): 62 to 466 s each on 16 vCPUs (AMD EPYC, Intel Xeon).", "optB88-vdW single point on a slab, with a search for lower electronic states, 2 runs (64 to 68 atoms): 23 to 37 s each on 16 vCPUs (AMD EPYC).", "RPBE single point on a slab, with a search for lower electronic states, 2 runs (64 to 68 atoms): 15 to 82 s each on 16 vCPUs (AMD EPYC, Intel Xeon).", "rev-vdW-DF2 force constants of an adsorbate by finite differences in the DFT code (68 atoms): 240 s on 16 vCPUs (Intel Xeon)."]}